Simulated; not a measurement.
{"formula": "NbFe2Pt8", "space_group": "C2/m", "property": "electric field gradients and quadrupole couplings", "method": {"name": "r²SCAN", "program": "dft", "known_error": "These runs use the DFT code's usual PAW data, as the ground state did."}, "notes": ["The gradients are for atoms at rest. Vzz is the tensor's principal value of largest size. A coupling is the size of eQVzz/h, for the isotope's tabulated quadrupole moment Q (Stone, IAEA, INDC(NDS)-0833, 2021). A site's number counts its element's sites in the structure's order.", "Spin–orbit coupling is left out, which can move the gradients at and beside Pt. In our tests it moved some heavy elements' by next to nothing, and Bi's in Bi₂Se₃ by over half.", "The gradients are those of the magnetic state, whose order, uneven filling of the orbitals or slight distortion can give a site a gradient or an asymmetry that the structure's symmetry forbids. Where it makes a site's atoms differ, the largest is given. An NQR line leaves out the hyperfine field of that order, which would split it.", "The remaining notes are on the crystal's structure and ground state.", "r²SCAN puts the magnetic metals Cr, Fe and Co too low in energy beside many of their compounds, so one that has been made can seem unstable, most of all where that element is among its competing phases.", "r²SCAN can give a metal moments that are too large, or that the real one lacks, and can choose the wrong order."], "caution": "Some of these results are doubtful; see the notes after them.", "structure": {"cell": {"a": 14.041, "b": 3.94, "c": 6.269, "beta": 107.43}, "sites": [["Nb", "2a", 0, 0, 0], ["Fe", "4i", 0.2792, 0, 0.3551], ["Pt", "4i", 0.104, 0, 0.4532], ["Pt", "4i", 0.1819, 0, 0.9182], ["Pt", "4i", 0.36, 0, 0.8111], ["Pt", "4i", 0.4561, 0, 0.2736]], "relaxed_in": "r²SCAN", "starting_structure": "a calculated one from the Alexandria database"}, "values": {"sites": {"Nb": {"Vzz_1e21_V_per_m2": -1.19, "asymmetry": 0.31, "isotope": "93Nb", "quadrupole_coupling_size_MHz": 9.18, "highest_NQR_line_MHz": 1.52}, "Fe": {"Vzz_1e21_V_per_m2": 0.98, "asymmetry": 0.97}, "Pt1": {"Vzz_1e21_V_per_m2": 7.32, "asymmetry": 0.4, "Vzz_axis": "at 53° to its shortest bond (to Fe)"}, "Pt2": {"Vzz_1e21_V_per_m2": 2.22, "asymmetry": 0.81, "Vzz_axis": "along its bonds to Nb and Pt"}, "Pt3": {"Vzz_1e21_V_per_m2": -13.2, "asymmetry": 0.77, "Vzz_axis": "at 47° to its shortest bond (to Pt)"}, "Pt4": {"Vzz_1e21_V_per_m2": -5.32, "asymmetry": 0.27, "Vzz_axis": "at 38° to its shortest bond (to Fe)"}}}, "ground_state": {"method": "r²SCAN", "program": "dft", "energy_above_hull_meV_per_atom": 37, "magnetic_order": "ferromagnetic"}, "notes_on_the_results": {"notes": ["By Löwdin's projections in the DFT code, Pt1's d orbitals hold 9.02 electrons, and dxy + dx²−y² − (dxz + dyz)/2 − dz² is −0.03, with z along the axis of Vzz; Pt3's d orbitals hold 9.00 electrons, and dxy + dx²−y² − (dxz + dyz)/2 − dz² is −0.03, with z along the axis of Vzz; Pt4's d orbitals hold 8.97 electrons, and dxy + dx²−y² − (dxz + dyz)/2 − dz² is −0.04, with z along the axis of Vzz. These counts move charge from anions to cations, so they compare only between sites with like neighbours, and to about 0.03 electron. A positive imbalance makes Vzz more positive, but uneven p orbitals, which aren't counted, often outweigh it.", "The gradient at Pt1, Pt2, Pt3 and Pt4 is what is left of large parts that cancel.", "At Nb and Fe, a coarser mesh of k-points may change the gradient by up to a quarter, or by 0.04 × 10²¹ V/m² where it is small.", "We haven't compared a gradient at Pt1, Pt2, Pt3 and Pt4 with measurement, so the known error doesn't cover it.", "Where the asymmetry is near 1, Vzz's sign and axis say little."]}, "run_times": {"this_property": ["r²SCAN single point with electric field gradients (11 atoms, 1,250 k-points, spin-polarised): 1.9 min on 16 vCPUs (Intel Xeon).", "r²SCAN single point with electric field gradients on a coarser k-mesh as a check (11 atoms, 600 k-points, spin-polarised): 1.7 min on 16 vCPUs (Intel Xeon).", "r²SCAN single point (11 atoms, 640 k-points, spin-polarised): 39 s on 16 vCPUs (AMD EPYC).", "Together these used 67 vCPU-minutes."]}}